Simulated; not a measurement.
{"formula": "Ca2YSbO6", "space_group": "R-3", "property": "elastic stiffness", "method": {"name": "r²SCAN, from the stresses under strains of about 1% with the atoms relaxed, at 0 K", "program": "dft", "known_error": "In our tests of r²SCAN on semiconductors and insulators without moments, the bulk modulus was typically 6% from the measured one (167 crystals), and the shear modulus 4%, mostly too high (57)."}, "notes": ["The constants are the independent ones, in Voigt's notation, with x along a and y in the plane of a and b.", "The first three moduli are a polycrystal's, as Hill's means of Reuss's and Voigt's bounds, and they give the sound speeds and the Debye temperature. The hydrostatic bulk modulus is a single crystal's, in the limit of zero pressure. The minimum conductivity is Cahill's estimate of what vibrations alone would carry in the same solid fully disordered, at high temperature, and isn't the crystal's.", "An elastically stable crystal can still have unstable vibrations.", "The values leave out spin–orbit coupling.", "The remaining notes are on the crystal's structure and ground state.", "The gap in r²SCAN is typically 20 to 30% too narrow, by our tests."], "values": {"bulk_modulus_GPa": 142, "shear_modulus_GPa": 77.0, "young_modulus_GPa": 196, "poisson_ratio": 0.27, "elastically_stable": true, "elastic_constants_GPa": {"C11": 274, "C12": 111, "C13": 77.8, "C33": 215, "C44": 73.6, "C14": -13.3, "C15": -10.1}, "density_g_per_cm3": 4.8, "hydrostatic_bulk_modulus_GPa": 140, "bulk_modulus_bounds_GPa": [140, 144], "shear_modulus_bounds_GPa": [75.2, 78.8], "universal_anisotropy_index": 0.27, "bulk_over_shear_modulus": 1.85, "young_moduli_along_x_y_z_GPa": [211, 211, 183], "linear_compressibilities_along_x_y_z_per_TPa": [1.94, 1.94, 3.25], "longitudinal_sound_speed_km_per_s": 7.14, "transverse_sound_speed_km_per_s": 4.01, "mean_sound_speed_km_per_s": 4.46, "debye_temperature_K": 559, "minimum_lattice_thermal_conductivity_W_per_m_K": 1.5}, "structure": {"cell": {"a": 5.765, "c": 13.951}, "sites": [["Ca", "6c", 0, 0, 0.2703], ["Y", "3a", 0, 0, 0], ["Sb", "3b", 0, 0, 0.5], ["O", "18f", 0.0331, 0.416, 0.2506]], "relaxed_in": "r²SCAN", "starting_structure": "a calculated one, made by putting other elements into a structure from the Materials Project or the Crystallography Open Database and relaxing it with the learned potential PET-OMat"}, "ground_state": {"method": "r²SCAN", "program": "dft", "energy_above_hull_meV_per_atom": 26, "magnetic_order": "none"}, "notes_on_the_results": {"notes": ["The remaining notes are on the crystal's structure and ground state.", "The crystal lies 26 meV per atom above another structure of this formula, one from our own calculations in space group P2_1/c."]}, "run_times": {"this_property": ["r²SCAN relaxation in a fixed cell for the elastic constants, 3 runs (10 atoms, 5×5×5 k-mesh): from 6 s (1 step) to 20 s (4 steps) on 4 vCPUs (Intel Xeon), summing to 44 s.", "r²SCAN relaxation in a fixed cell for the elastic constants, 2 runs (10 atoms, 5×5×5 k-mesh, 4 steps): 7 to 12 s each on 16 vCPUs (AMD EPYC).", "Together these used 8.0 vCPU-minutes."]}}